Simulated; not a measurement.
{"property": "adsorption energy", "adsorbate": "SiHMe3", "adsorbate_name": "trimethylsilane", "adsorbate_formula": "C3H10Si", "surface": "a free sheet of graphene", "series": ["Adsorption of trimethylsilyl compounds, Me3SiX, on a free sheet of graphene, changing the group X", "Adsorption of the methylsilanes on a free sheet of graphene, changing the number of methyl groups", "Adsorption of SiHMe3 on layered materials, changing the material"], "definition": "The energy of the slab with one adsorbate, less those of the relaxed clean slab and the free adsorbate, so that a negative one means binding. It has no zero-point, thermal or spin–orbit term.", "method": "Plane-wave PAW DFT, with a dipole correction and Gaussian smearing of 0.2 eV, extrapolated to none. r²SCAN+rVV10 relaxed the slabs at a cutoff of 570 eV with a shifted 3×3 mesh. rev-vdW-DF2 and RPBE-D3 are self-consistent single points on those structures, at 510 eV. D3 is the dftd3 library's, with zero damping for RPBE. The free adsorbate is in a box, at Γ with 0.01 eV of smearing, relaxed from a conformer that the learned potential OrbMol chose. The DFT code's cutoffs are the middle of a smooth edge, and its single points have its search for lower electronic states. The slab's runs have no spin.", "slab": "The sheet has the bulk crystal's lattice, and one atom is held so that it can't drift. Its cell has 50 C, and one adsorbate on one side, which is 0.77 per nm².", "search": "The learned potential PET-MAD with D3 and another learned potential proposed poses from 240 starts and 48 further moves. DFT took a few steps in 9 trials, and went on to relax 4. The search was for the whole molecule, and didn't look for its reactions, whose products may lie much lower. Starts were put in contact, so a barrier may lie between the gas and a structure here.", "known_errors": "Against 9 measured energies of hydrocarbons, N₂ and CO on graphite or graphene, r²SCAN+rVV10 passed our check. It missed them by 0.01 eV on average (3% of their mean), and changes between like cases by 0.02 eV (7%). The other methods' errors in the energies were 6% in rev-vdW-DF2 and 6% in RPBE-D3. None of those adsorbates had Si, so this case counts as unchecked. In 76 adsorptions of molecules on silicon and, less often, its oxide and nitride, mostly weak ones, the mean differences from our values corrected to CCSD(T) were 8% (0.05 eV) for r²SCAN+rVV10, 10% for rev-vdW-DF2, 12% for ωB97M-V, 15% for RPBE-D3 and 17% for HSE06-D3. In 70 random cases, two searches that were at least as thorough as this one differed by over 0.05 eV in five (by up to 1.2 eV, or about 50%), and in a sixth only one of them found a minimum with the molecule whole. So a lower structure is missed in a few per cent or more. In 25 cases, 1.3 to 2 times the area moved the energy by 0.02 eV on average (1%), and 0.19 at most. In 27 cases on nine crystalline faces, a slab half as thick again moved it by 0.01 eV on average (1%) and 0.08 at most, but on rutile TiO₂(110) the thickness moved it by up to 0.3 eV (12%).", "adsorption_energy_eV": {"r²SCAN+rVV10": -0.32, "rev-vdW-DF2": -0.33, "RPBE-D3": -0.36}, "agreement": "The 3 functionals agree on the sign. They span 0.04 eV, or 12% of r²SCAN+rVV10's value.", "in_r²SCAN+rVV10": {"geometry": {"about": "A bond here is a distance within 0.4 Å of the sum of two covalent radii, or 0.3 Å with H.", "binding": "No atom of it is within bonding distance of the surface, and it has no ordinary hydrogen bond.", "pair_that_comes_nearest_to_a_bond_ang": {"adsorbate H to surface C": 2.75}, "height_of_its_lowest_C_over_the_outermost_C_ang": 3.65, "largest_move_in_the_slab_but_for_H_ang": {"C": 0.01}, "shortest_distance_to_its_periodic_images_ang": 7.38}, "parts_of_the_energy_eV": {"straining_the_slab": 0.0, "straining_the_adsorbate": 0.0, "joining_the_two_in_those_shapes": -0.32}, "rVV10's_term_within_the_whole_eV": -0.23, "bader_charges_e": {"net_on_the_adsorbate's_atoms": -0.01}, "dipole_of_the_free_adsorbate_debye": 0.62, "work_function_clean_and_covered_eV": [4.27, 4.47], "structure": {"about": "In Å, from the slab's nearest atom, with z along the outward normal.", "cell_ang": [[12.274, 0.0, 0.0], [-6.137, 10.629, 0.0], [0.0, 0.0, 21.0]], "adsorbate": ["Si 0.00 2.79 4.27", "H 0.00 2.78 5.77", "C -1.54 3.67 3.68", "H -2.45 3.17 4.01", "H -1.56 3.71 2.59", "H -1.58 4.70 4.04", "C 0.01 1.02 3.66", "H -0.88 0.48 3.99", "H 0.89 0.48 4.01", "H 0.02 1.00 2.57", "C 1.53 3.69 3.67", "H 2.44 3.20 4.01", "H 1.55 3.71 2.58", "H 1.55 4.72 4.02"], "nearest_atoms_of_the_slab": ["C 0.00 0.00 0.00", "C 2.45 4.25 0.01", "C -2.46 4.25 0.00", "C 1.23 0.71 0.00", "C 2.45 2.83 0.00", "C -1.23 0.71 0.00", "C -2.46 2.83 0.00", "C 1.23 4.96 0.01", "C -1.23 4.96 0.00", "C 1.23 2.13 0.00", "C -1.23 2.13 0.00", "C 0.00 4.25 0.00", "C 0.00 2.83 0.00", "C 0.00 -1.42 0.01", "C 3.68 4.96 0.01", "C -3.68 4.96 0.01", "C 2.45 0.00 0.01", "C 3.68 2.13 0.01", "C -3.68 2.13 0.00", "C -2.45 0.00 0.00", "C 1.23 6.38 0.01", "C -1.23 6.38 0.01"]}}, "orbital_levels_from_the_vacuum_eV": {"about": "An empty level within 1.2 eV of the vacuum is left out.", "r²SCAN+rVV10": {"free_adsorbate": {"highest_filled": -7.49}}}, "runs_below": "They are those on the slab with its adsorbate, and any that ran out of memory. The references' had like inputs, and are left out with their warnings. The first steps were stopped after six on purpose, which the DFT code can call a failure.", "run_times": ["relaxations with a learned potential, and not DFT (64 atoms): 40 s on one shared H100.", "search for poses with the learned potential PET-MAD-S 1.6.0 and D3 (64 atoms): 892 s on 16 vCPUs (AMD EPYC).", "r²SCAN+rVV10 first steps from several poses in the DFT code, 3 runs (64 atoms): 94 to 401 s each on 8 vCPUs (AMD EPYC).", "r²SCAN+rVV10 relaxation, 4 runs (64 atoms): 39 to 535 s each on 8 vCPUs (AMD EPYC, Intel Xeon).", "r²SCAN+rVV10 single point, 3 runs (64 atoms): 84 to 107 s each on 8 vCPUs (AMD EPYC, Intel Xeon).", "rev-vdW-DF2 and RPBE single points (64 atoms): 165 s on 8 vCPUs (Intel Xeon)."]}